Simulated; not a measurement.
{"formula": "AgUF6", "space_group": "P4_2/mcm", "property": "refractive index and optical absorption", "method": {"name": "r²SCAN+U by independent particles, moved to HSE06's gap, without excitons, local fields, phonons or spin–orbit coupling", "program": "dft", "known_error": "We have no test on magnets, and in our tests on 54 other crystals with direct gaps over 1.2 eV, it missed the refractive index measured below the gap by 3% on average."}, "notes": ["In a magnet one shift for all transitions is crude, and those within an ion's own shell, which colour many such crystals, are missing. With uranium, spin–orbit coupling could lower the edge by anything from almost nothing to about 1.2 eV, and no value from this spectrum is corrected for that. If p, d or f levels of uranium form a band edge, spin–orbit coupling mixes them, which can brighten a weak or forbidden transition, though not one that parity forbids. r²SCAN+U misplaces the f levels of uranium, so the transitions from or to them are unreliable.", "Spin–orbit coupling, which is left out, splits a partly filled f shell, and may change the gap and this spectrum markedly.", "The onsets share the error of HSE06's gap. We have no test on such magnets, and in our tests on four magnetic dioxides of actinides HSE06 missed the measured gap by 0.3 eV on average.", "The remaining notes are on the crystal's structure and ground state.", "The ground state's moments on uranium are the spins alone, without the orbital moments that spin–orbit coupling brings. The real moments on uranium, and their order, may be quite different, or they may vanish.", "In our tests on UO₂, CeO₂ and CeF₃, the gap in r²SCAN+U was about 1 to 3 eV too narrow (against the measured gaps in Chen and Kaltsoyannis, J. Phys. Chem. C 126, 11426, 2022; Lukens et al., Chemical Science, 2023; and Itoh et al., Journal of Luminescence, 2009).", "With spin–orbit coupling a gap in r²SCAN+U is usually too narrow, so it needn't be nearer the real one than the gap without.", "r²SCAN+U can choose the wrong magnetic order, or give one to a crystal that really has none."], "caution": "The crystal's structure or ground state is in some doubt; see the notes after the results.", "values": {"refractive_index_at_long_wavelengths": 1.67, "electronic_permittivity": 2.8, "refractive_index_at_589_nm": 1.71, "refractive_index_at_589_nm_by_polarisation": {"across c": 1.73, "along c": 1.69}, "birefringence_at_long_wavelengths": 0.036, "birefringence_at_589_nm": 0.042, "abbe_number": 20, "onset_of_direct_absorption_at_1_per_μm_eV": 3.84, "onset_above_band_gap_eV": 0.09, "onset_of_direct_absorption_at_10_per_μm_eV": 3.91, "direct_absorption_at_589_nm_per_μm": 0, "efficiency_of_an_ideal_solar_cell_0.5_μm_thick_by_direct_absorption_percent": 0.2}, "structure": {"cell": {"a": 5.303, "c": 9.08}, "sites": [["Ag", "2b", 0, 0, 0.25], ["U", "2c", 0.5, 0.5, 0], ["F", "4i", 0.222, 0.222, 0], ["F", "8o", 0.2956, 0.2956, 0.3436]], "relaxed_in": "r²SCAN+U (U = 1 eV on uranium)", "starting_structure": "a calculated one from the Materials Project"}, "ground_state": {"method": "r²SCAN+U", "program": "dft", "energy_above_hull_meV_per_atom": 0, "magnetic_order": "antiferromagnetic", "kind_of_order_is_decided_in_this_method": false}, "notes_on_the_results": {"notes": ["Every transition is moved up by 1.31 eV, which makes the least direct gap 3.75 eV, as in HSE06. That is also its band gap.", "The transition across r²SCAN+U's least direct gap, at Γ, is forbidden or nearly so: its Kane energy 2|p|²/m is under 0.01 eV. No transition at that point up to 3.0 eV higher has a mean Kane energy of 1 eV.", "The polarisations' onsets lie close together: their spread, from where one reaches 1 per μm to where all do, is 0.01 eV.", "Up to 11 eV, the mean ε₂, smoothed by 0.1 eV, has 5 peaks, of which the lowest in energy and the most prominent are 2.5 at 4.2 eV, 2.4 at 7.3 eV, 2.8 at 8.8 eV and 3.1 at 9.6 eV.", "The remaining notes are on the crystal's structure and ground state.", "The magnetic order is undecided, since the lowest states are too close to rank with confidence.", "The gap depends on the order: in r²SCAN+U and on the same k-points, another state, with a net moment of 1.0 μB per formula unit, has a gap that is 0.12 eV narrower."]}, "run_times": {"this_property": ["HSE06 single point, 2 runs (16 atoms, 32 k-points, spin-polarised): 53 to 70 s each on 16 vCPUs.", "PBEsol+U single point, 2 runs (16 atoms, 18 k-points, spin-polarised): 8 to 14 s each on 4 vCPUs.", "PBEsol+U search for the lowest filling of the orbitals (16 atoms, 18 k-points, spin-polarised, light settings): 54 s on 4 vCPUs (Intel Xeon Platinum 8259CL).", "r²SCAN+U single point with independent-particle optics, 2 runs (16 atoms, 150 k-points, spin-polarised): 31 s (1 k-point for the optics, 49 empty bands) and 12 min (77 empty bands, k·p interpolation between the k-points) on 16 vCPUs (Intel Xeon).", "Together these used 3.8 vCPU-hours."]}}